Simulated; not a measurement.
{"series": "Core levels of the products of the adsorption of N2O on Ru(0001)", "what_changes": "how the surface is ended", "about": "These values are gathered from the members' own records, and the series may have further members that aren't given here. A pair of members is compared in the methods that have both. The methods disagree on it if two put it in opposite orders, each by more than any stated margin, and it's otherwise too close to tell if one is within that margin. Signs are counted likewise. A percentage is null where the mean size is within the margin. Agreement between methods doesn't show that they're right.", "quantities": [{"quantity": "O 1s binding energy from the Fermi level, in eV", "methods_and_checks": ["Plane-wave PAW DFT in VASP 6.6.1, as the difference of total energies with and without a core hole, corrected on a surface for the hole's periodic images. Each functional takes the same structure, which r²SCAN+rVV10 in our DFT code relaxed, mostly from a learned potential's proposal. Each element's binding energies are tied to one measured line, so the functionals' agreement on their size shows little, and it's their changes between members that test them. The runs have a frozen core, and on our test molecules r²SCAN's 2p shifts of Al, Si, P and S were on average 6 to 7% larger than all-electron PySCF's, by up to 0.6 eV, and some metals' were off by as large a share or more. A small shift whose initial- and final-state parts nearly cancel can be off by a larger one. A member with unlike atoms of an element gives the sort that its note names. Unless the quantity names an element, that atom can be of another element from one member to the next, as the one that binds comes first. Outside metals each face has its own zero, its vacuum level, so a change of binding energy between faces includes that of their potentials, and spectra wouldn't show it as it stands. Members can differ in their site and coverage, and their own records have the known errors."], "members": [{"member": "bare Ru(0001)", "note": "1s of O, bonded to 3 Ru of the surface", "r²SCAN": 530.34, "RPBE": 530.45, "PBEsol": 530.66}, {"member": "Ru(0001), with a quarter layer of O in hcp hollows (2×2)", "note": "1s of O, bonded to 3 Ru of the surface", "r²SCAN": 529.94, "RPBE": 530.07, "PBEsol": 530.29}], "agreement": {"margin": 0.1, "all methods": {"on_each_member's_sign": {"agree": 2, "disagree": 0}, "on_each_pair's_order": {"agree": 1, "disagree": 0}}, "RPBE against r²SCAN": {"on_each_member's_sign": {"agree": 2, "disagree": 0}, "on_each_pair's_order": {"agree": 1, "disagree": 0}, "mean_difference": 0.12, "mean_absolute_difference_as_percent_of_the_mean_size": 0.0, "mean_absolute_difference_in_changes_between_members_as_percent_of_their_mean_size": 5.0}, "PBEsol against r²SCAN": {"on_each_member's_sign": {"agree": 2, "disagree": 0}, "on_each_pair's_order": {"agree": 1, "disagree": 0}, "mean_difference": 0.335, "mean_absolute_difference_as_percent_of_the_mean_size": 0.1, "mean_absolute_difference_in_changes_between_members_as_percent_of_their_mean_size": 7.5}}}, {"quantity": "shift from free N2O's O bonded to N, in eV", "methods_and_checks": ["Plane-wave PAW DFT in VASP 6.6.1, as the difference of total energies with and without a core hole, corrected on a surface for the hole's periodic images. Each functional takes the same structure, which r²SCAN+rVV10 in our DFT code relaxed, mostly from a learned potential's proposal. Each element's binding energies are tied to one measured line, so the functionals' agreement on their size shows little, and it's their changes between members that test them. The runs have a frozen core, and on our test molecules r²SCAN's 2p shifts of Al, Si, P and S were on average 6 to 7% larger than all-electron PySCF's, by up to 0.6 eV, and some metals' were off by as large a share or more. A small shift whose initial- and final-state parts nearly cancel can be off by a larger one. A member with unlike atoms of an element gives the sort that its note names. Unless the quantity names an element, that atom can be of another element from one member to the next, as the one that binds comes first. Outside metals each face has its own zero, its vacuum level, so a change of binding energy between faces includes that of their potentials, and spectra wouldn't show it as it stands. Members can differ in their site and coverage, and their own records have the known errors."], "members": [{"member": "bare Ru(0001)", "note": "1s of O, bonded to 3 Ru of the surface; counted from free N2O's O bonded to N", "r²SCAN": -6.41, "RPBE": -6.33, "PBEsol": -5.99}, {"member": "Ru(0001), with a quarter layer of O in hcp hollows (2×2)", "note": "1s of O, bonded to 3 Ru of the surface; counted from free N2O's O bonded to N", "r²SCAN": -6.66, "RPBE": -6.55, "PBEsol": -6.22}], "agreement": {"margin": 0.1, "all methods": {"on_each_member's_sign": {"agree": 2, "disagree": 0}, "on_each_pair's_order": {"agree": 1, "disagree": 0}}, "RPBE against r²SCAN": {"on_each_member's_sign": {"agree": 2, "disagree": 0}, "on_each_pair's_order": {"agree": 1, "disagree": 0}, "mean_difference": 0.095, "mean_absolute_difference_as_percent_of_the_mean_size": 1.5, "mean_absolute_difference_in_changes_between_members_as_percent_of_their_mean_size": 12.0}, "PBEsol against r²SCAN": {"on_each_member's_sign": {"agree": 2, "disagree": 0}, "on_each_pair's_order": {"agree": 1, "disagree": 0}, "mean_difference": 0.43, "mean_absolute_difference_as_percent_of_the_mean_size": 6.6, "mean_absolute_difference_in_changes_between_members_as_percent_of_their_mean_size": 8.0}}}, {"quantity": "N 1s binding energy from the Fermi level, in eV", "methods_and_checks": ["Plane-wave PAW DFT in VASP 6.6.1, as the difference of total energies with and without a core hole, corrected on a surface for the hole's periodic images. Each functional takes the same structure, which r²SCAN+rVV10 in our DFT code relaxed, mostly from a learned potential's proposal. Each element's binding energies are tied to one measured line, so the functionals' agreement on their size shows little, and it's their changes between members that test them. The runs have a frozen core, and on our test molecules r²SCAN's 2p shifts of Al, Si, P and S were on average 6 to 7% larger than all-electron PySCF's, by up to 0.6 eV, and some metals' were off by as large a share or more. A small shift whose initial- and final-state parts nearly cancel can be off by a larger one. A member with unlike atoms of an element gives the sort that its note names. Unless the quantity names an element, that atom can be of another element from one member to the next, as the one that binds comes first. Outside metals each face has its own zero, its vacuum level, so a change of binding energy between faces includes that of their potentials, and spectra wouldn't show it as it stands. Members can differ in their site and coverage, and their own records have the known errors."], "members": [{"member": "bare Ru(0001)", "note": "1s of N in N2, bonded to N, and to Ru of the surface", "r²SCAN": 400.35, "RPBE": 400.14, "PBEsol": 400.31}, {"member": "Ru(0001), with a quarter layer of O in hcp hollows (2×2)", "note": "1s of N in N2, bonded to N, and to Ru of the surface", "r²SCAN": 400.32, "RPBE": 400.11, "PBEsol": 400.28}], "agreement": {"margin": 0.1, "all methods": {"on_each_member's_sign": {"agree": 2, "disagree": 0}, "on_each_pair's_order": {"agree": 0, "disagree": 0, "too_close_to_tell": 1}}, "RPBE against r²SCAN": {"on_each_member's_sign": {"agree": 2, "disagree": 0}, "on_each_pair's_order": {"agree": 0, "disagree": 0, "too_close_to_tell": 1}, "mean_difference": -0.21, "mean_absolute_difference_as_percent_of_the_mean_size": 0.1, "mean_absolute_difference_in_changes_between_members_as_percent_of_their_mean_size": null}, "PBEsol against r²SCAN": {"on_each_member's_sign": {"agree": 2, "disagree": 0}, "on_each_pair's_order": {"agree": 0, "disagree": 0, "too_close_to_tell": 1}, "mean_difference": -0.04, "mean_absolute_difference_as_percent_of_the_mean_size": 0.0, "mean_absolute_difference_in_changes_between_members_as_percent_of_their_mean_size": null}}}, {"quantity": "shift from free N2O's N bonded to N, in eV", "methods_and_checks": ["Plane-wave PAW DFT in VASP 6.6.1, as the difference of total energies with and without a core hole, corrected on a surface for the hole's periodic images. Each functional takes the same structure, which r²SCAN+rVV10 in our DFT code relaxed, mostly from a learned potential's proposal. Each element's binding energies are tied to one measured line, so the functionals' agreement on their size shows little, and it's their changes between members that test them. The runs have a frozen core, and on our test molecules r²SCAN's 2p shifts of Al, Si, P and S were on average 6 to 7% larger than all-electron PySCF's, by up to 0.6 eV, and some metals' were off by as large a share or more. A small shift whose initial- and final-state parts nearly cancel can be off by a larger one. A member with unlike atoms of an element gives the sort that its note names. Unless the quantity names an element, that atom can be of another element from one member to the next, as the one that binds comes first. Outside metals each face has its own zero, its vacuum level, so a change of binding energy between faces includes that of their potentials, and spectra wouldn't show it as it stands. Members can differ in their site and coverage, and their own records have the known errors."], "members": [{"member": "bare Ru(0001)", "note": "1s of N in N2, bonded to N, and to Ru of the surface; counted from free N2O's N bonded to N", "r²SCAN": -3.12, "RPBE": -3.26, "PBEsol": -2.98}, {"member": "Ru(0001), with a quarter layer of O in hcp hollows (2×2)", "note": "1s of N in N2, bonded to N, and to Ru of the surface; counted from free N2O's N bonded to N", "r²SCAN": -2.99, "RPBE": -3.14, "PBEsol": -2.88}], "agreement": {"margin": 0.1, "all methods": {"on_each_member's_sign": {"agree": 2, "disagree": 0}, "on_each_pair's_order": {"agree": 0, "disagree": 0, "too_close_to_tell": 1}}, "RPBE against r²SCAN": {"on_each_member's_sign": {"agree": 2, "disagree": 0}, "on_each_pair's_order": {"agree": 1, "disagree": 0}, "mean_difference": -0.145, "mean_absolute_difference_as_percent_of_the_mean_size": 4.7, "mean_absolute_difference_in_changes_between_members_as_percent_of_their_mean_size": 7.7}, "PBEsol against r²SCAN": {"on_each_member's_sign": {"agree": 2, "disagree": 0}, "on_each_pair's_order": {"agree": 0, "disagree": 0, "too_close_to_tell": 1}, "mean_difference": 0.125, "mean_absolute_difference_as_percent_of_the_mean_size": 4.1, "mean_absolute_difference_in_changes_between_members_as_percent_of_their_mean_size": 23.1}}}, {"quantity": "shift from the substrate's own line, of a surface atom that the species has changed, in eV", "methods_and_checks": ["Plane-wave PAW DFT in VASP 6.6.1, as the difference of total energies with and without a core hole, corrected on a surface for the hole's periodic images. Each functional takes the same structure, which r²SCAN+rVV10 in our DFT code relaxed, mostly from a learned potential's proposal. Each element's binding energies are tied to one measured line, so the functionals' agreement on their size shows little, and it's their changes between members that test them. The runs have a frozen core, and on our test molecules r²SCAN's 2p shifts of Al, Si, P and S were on average 6 to 7% larger than all-electron PySCF's, by up to 0.6 eV, and some metals' were off by as large a share or more. A small shift whose initial- and final-state parts nearly cancel can be off by a larger one. A member with unlike atoms of an element gives the sort that its note names. Unless the quantity names an element, that atom can be of another element from one member to the next, as the one that binds comes first. Outside metals each face has its own zero, its vacuum level, so a change of binding energy between faces includes that of their potentials, and spectra wouldn't show it as it stands. Members can differ in their site and coverage, and their own records have the known errors."], "members": [{"member": "bare Ru(0001)", "note": "3d5/2 of surface Ru bonded to 9 Ru, and to O of the species", "r²SCAN": -0.02, "RPBE": -0.03, "PBEsol": -0.02}, {"member": "Ru(0001), with a quarter layer of O in hcp hollows (2×2)", "note": "3d5/2 of surface Ru bonded to 9 Ru, and to O of the species", "r²SCAN": -0.12, "RPBE": -0.12, "PBEsol": -0.11}], "agreement": {"margin": 0.1, "all methods": {"on_each_member's_sign": {"agree": 1, "disagree": 0, "too_close_to_tell": 1}, "on_each_pair's_order": {"agree": 0, "disagree": 0, "too_close_to_tell": 1}}, "RPBE against r²SCAN": {"on_each_member's_sign": {"agree": 1, "disagree": 0, "too_close_to_tell": 1}, "on_each_pair's_order": {"agree": 0, "disagree": 0, "too_close_to_tell": 1}, "mean_difference": -0.005, "mean_absolute_difference_as_percent_of_the_mean_size": null, "mean_absolute_difference_in_changes_between_members_as_percent_of_their_mean_size": null}, "PBEsol against r²SCAN": {"on_each_member's_sign": {"agree": 1, "disagree": 0, "too_close_to_tell": 1}, "on_each_pair's_order": {"agree": 0, "disagree": 0, "too_close_to_tell": 1}, "mean_difference": 0.005, "mean_absolute_difference_as_percent_of_the_mean_size": null, "mean_absolute_difference_in_changes_between_members_as_percent_of_their_mean_size": null}}}]}